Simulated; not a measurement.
{"formula": "Ta4C3N", "space_group": "Pm-3m", "property": "phonon-limited electrical resistivity", "method": {"name": "An attempt at harmonic phonons and their coupling to the electrons by linear response in r²SCAN, without spin–orbit coupling", "program": "dft", "known_error": "In our tests, several metals that have been made had an imaginary phonon in PBEsol, and of the 48 that didn't, three had one in r²SCAN."}, "values": {"resistivity_300K_microohm_cm": null}, "structure": {"cell": {"a": 4.445}, "sites": [["Ta", "1a", 0, 0, 0], ["Ta", "3c", 0, 0.5, 0.5], ["C", "3d", 0.5, 0, 0], ["N", "1b", 0.5, 0.5, 0.5]], "relaxed_in": "r²SCAN", "starting_structure": "an ordered model of a disordered alloy, made by putting other elements into a structure from the Materials Project or the Crystallography Open Database and relaxing it with the learned potential PET-OMat"}, "ground_state": {"method": "r²SCAN", "program": "dft", "energy_above_hull_meV_per_atom": 81, "magnetic_order": "none"}, "notes_on_the_results": {"notes": ["No value is given. In r²SCAN it has an imaginary harmonic phonon, of 3.4i meV at q = (0.33, 0.33, 0.33) in the reciprocal axes of the cell that is given. The crystal may distort, or be held by its atoms' own motion, or the functional may be wrong. A mode this small can also come from too few k-points. In that phonon, Ta has 82% of the atoms' mean square displacement and N 10%. Of the mean square motion between Ta and its nearest neighbours (C and N), 19% is along the bonds and the rest across them. The run stops at the first phonon past about 2.5i meV, so any that it hadn't reached may be more strongly imaginary. Spin–orbit coupling is left out, which may matter with Ta."]}, "run_times": {"this_property": ["r²SCAN single point, 2 runs (8 atoms): 4 s (5×5×5 k-mesh) and 7 s (11×11×11 k-mesh) on 4 vCPUs (AMD EPYC).", "r²SCAN relaxation (8 atoms, 500 k-points, 4 steps): 8 s on 4 vCPUs (AMD EPYC).", "r²SCAN DFPT electron–phonon coupling with its ground state, Boltzmann resistivity and Eliashberg equations, stopped early after an imaginary phonon (8 atoms, 6×6×6 k-mesh, 3×3×3 q-mesh): 9.2 min on 16 vCPUs (AMD EPYC).", "Together these used 2.5 vCPU-hours."]}}